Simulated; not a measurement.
{"material": "amorphous Ti₄₄W₃₈Ta₁₈", "family": "amorphous metals", "design": {"base": "Ti", "second": "Ta", "second_percent": 18, "third": "W", "third_percent": 38, "fourth": null, "fourth_percent": 0}, "nominal_atomic_percent": {"Ta": 18.0, "Ti": 44.0, "W": 38.0}, "method": "One cell of this glass, which learned potentials quenched from the melt and DFT then relaxed. One cell's values scatter about the glass's. So fast a quench leaves more disorder than a real glass has, and the composition may really crystallise or unmix. VASP then calculated the cells in r²SCAN at one k-point, without spin. A cell counts as relaxed if no force is over 0.15 eV/Å. For the moduli, our DFT code relaxed the atoms of this cell further, to a tolerance of 0.01 eV/Å, in r²SCAN at one k-point, at VASP's volume and with spin treated as in VASP. No atom moved by more than 0.03 Å. Our DFT code then relaxed the atoms again under each of six strains, at ±1%. A cell gives no moduli if an atom then moves by over 0.15 Å. One k-point is coarse for a metal, so a finer mesh could move the moduli either way. The moduli are Voigt's averages, an upper bound. Neighbours are counted within the mean of their solid-angle shells, and their means are over the atoms. The mean bond length averages each kind of bond's median. The formation energy is from the elements' crystals and molecules, whose runs had their own cutoff and k-meshes, with no correction.", "check_against_measurements": {"summary": "Against measurements on amorphous metals, this method's mean error, and its root-mean-square error in a change, were: density 3% high and 9% (31 cases); Young's modulus 9% low and 17% (58 cases, and 2 with no value). Over amorphous materials of all sorts, they were 1% high and 2% for 50 bond lengths, and 1% high and 13% for 53 coordination numbers. No formation energy or thermal conductivity was compared. Magnetisations were compared almost only for alloys rich in Fe, Co and Ni. The spins start parallel, so a dilute alloy can keep a moment here and really be no ferromagnet, as Co₄₅Y₅₅ did, with 0.12 T. Moduli for which DFT relaxed the atoms under strain, as here, weren't compared with measurements. In those that were, a learned potential proposed how the atoms shift, which relaxes them less fully, and so gives stiffer values. So this record's method is probably further below measured moduli, on average, than that comparison shows.", "properties": {"density": {"bar": "missed, with an error in a change of 9%, against a bar of 5.5% and 80% for predicting no change", "least_change_taken_as_resolved": "10%"}, "Young's modulus": {"bar": "unchecked", "least_change_taken_as_resolved": "22%"}}}, "atoms_in_the_cell": {"Ta": 18, "Ti": 44, "W": 38}, "density_g_per_cm3": 12.028, "youngs_modulus_gpa": 103.878, "mean_coordination": 12.66, "mean_bond_length_angstrom": 2.92, "formation_energy_ev_per_atom": 0.199, "bulk_modulus_gpa": 170.484, "shear_modulus_gpa": 37.14, "failures": [], "structure_from_the_learned_potential": {"cubic_cell_side_angstrom": 11.982, "positions_angstrom": {"Ta": [[8.17, 9.925, 10.248], [5.835, 7.667, 4.826], [4.83, 0.075, 0.842], [6.392, 2.83, 4.333], [5.008, 0.113, 3.867], [9.998, 0.42, 6.822], [6.497, 2.437, 9.195], [2.154, 4.239, 6.294], [8.326, 6.216, 0.629], [7.041, 5.029, 8.541], [1.076, 3.103, 1.074], [0.78, 9.646, 11.539], [1.717, 8.06, 1.993], [11.508, 8.152, 4.018], [8.478, 9.868, 6.817], [9.802, 5.573, 9.926], [8.216, 3.798, 11.236], [10.792, 8.091, 1.38]], "Ti": [[7.165, 1.144, 2.429], [6.037, 11.764, 10.242], [3.07, 5.3, 1.621], [2.278, 5.024, 10.845], [9.24, 11.19, 2.513], [7.927, 8.711, 1.211], [11.713, 5.705, 5.439], [4.677, 7.644, 2.388], [2.152, 6.437, 8.237], [1.474, 8.983, 9.06], [0.434, 6.723, 11.241], [11.718, 0.978, 2.518], [7.908, 2.575, 6.57], [4.417, 5.974, 6.865], [5.84, 10.312, 5.924], [11.034, 3.09, 6.198], [3.999, 1.28, 9.73], [4.489, 7.461, 9.502], [6.639, 7.564, 7.373], [4.423, 4.798, 4.176], [4.065, 2.493, 2.408], [11.492, 7.077, 8.182], [2.449, 6.704, 4.46], [10.104, 10.566, 0.028], [0.271, 4.313, 8.542], [10.597, 4.913, 0.682], [2.39, 0.431, 3.044], [11.68, 1.405, 8.616], [1.503, 8.513, 6.316], [9.038, 0.873, 10.357], [0.603, 1.192, 5.236], [3.518, 10.331, 10.754], [9.754, 6.248, 3.109], [5.561, 6.643, 0.33], [7.53, 0.059, 8.021], [3.632, 10.873, 8.135], [5.63, 9.303, 11.797], [6.56, 2.039, 11.978], [2.391, 1.573, 7.533], [5.396, 4.74, 10.663], [10.787, 10.48, 9.074], [11.063, 3.144, 10.757], [8.514, 9.009, 4.086], [3.771, 2.921, 11.856]], "W": [[9.709, 1.817, 0.947], [11.685, 0.608, 11.481], [7.177, 7.23, 10.316], [3.717, 9.393, 4.133], [6.815, 5.238, 5.842], [6.315, 10.183, 2.683], [0.427, 5.789, 2.511], [10.968, 9.158, 6.486], [9.052, 7.128, 5.68], [3.265, 10.111, 1.573], [8.992, 7.827, 8.486], [8.419, 3.741, 2.189], [4.99, 3.376, 6.857], [3.038, 7.766, 11.714], [9.378, 2.941, 8.651], [11.004, 3.577, 3.185], [1.674, 3.678, 3.724], [10.649, 11.055, 4.655], [1.519, 11.691, 9.644], [3.032, 11.461, 5.694], [3.443, 4.046, 8.857], [4.058, 8.568, 6.88], [9.006, 4.359, 4.761], [1.184, 10.219, 4.277], [9.508, 5.132, 7.24], [6.084, 9.619, 8.734], [5.326, 0.871, 6.726], [1.627, 2.385, 10.271], [0.74, 11.163, 7.13], [5.855, 4.252, 1.62], [2.153, 0.441, 0.31], [0.224, 10.51, 1.941], [10.176, 8.101, 10.842], [7.565, 11.448, 0.478], [3.487, 2.142, 4.993], [7.703, 11.94, 4.995], [7.061, 5.918, 3.241], [9.434, 1.662, 4.149]]}}, "structure_relaxed_by_dft": {"cubic_cell_side_angstrom": 11.946, "positions_angstrom": {"Ta": [[8.138, 9.885, 10.134], [5.88, 7.762, 4.905], [4.81, 0.051, 0.764], [6.399, 2.796, 4.349], [5.029, 0.089, 3.796], [9.919, 0.325, 6.766], [6.509, 2.353, 9.149], [2.138, 4.358, 6.291], [8.292, 6.176, 0.711], [7.015, 4.949, 8.593], [1.009, 2.969, 1.1], [0.819, 9.649, 11.445], [1.721, 8.001, 1.926], [11.539, 8.078, 4.006], [8.415, 9.73, 6.733], [9.786, 5.581, 9.94], [8.196, 3.72, 11.267], [10.763, 8.197, 1.415]], "Ti": [[7.175, 1.18, 2.339], [5.93, 11.661, 10.123], [3.113, 5.227, 1.612], [1.855, 4.95, 10.913], [9.187, 11.109, 2.466], [7.996, 8.753, 1.055], [11.654, 5.638, 5.429], [4.574, 7.492, 2.495], [2.124, 6.462, 8.334], [1.649, 9.046, 8.885], [0.345, 6.845, 11.177], [11.685, 0.919, 2.597], [7.877, 2.534, 6.598], [4.327, 6.114, 6.766], [5.777, 10.31, 5.922], [10.965, 3.027, 6.17], [3.98, 1.403, 9.841], [4.521, 7.234, 9.571], [6.668, 7.447, 7.449], [4.408, 4.799, 4.182], [4.191, 2.471, 2.416], [11.491, 7.182, 8.23], [2.434, 6.619, 4.366], [10.101, 10.624, 11.923], [0.21, 4.288, 8.434], [10.626, 4.904, 0.667], [2.39, 0.495, 3.011], [11.639, 1.391, 8.523], [1.456, 8.292, 6.223], [9.02, 0.874, 10.289], [0.574, 1.146, 5.306], [3.577, 10.193, 10.561], [9.81, 6.215, 3.086], [5.543, 6.676, 0.424], [7.474, 11.919, 7.961], [3.793, 11.192, 8.092], [5.612, 9.241, 11.747], [6.341, 2.074, 0.003], [2.382, 1.739, 7.534], [5.339, 4.641, 10.759], [10.819, 10.487, 9.058], [11.008, 3.129, 10.724], [8.507, 8.943, 3.951], [3.62, 2.952, 11.914]], "W": [[9.775, 1.826, 0.96], [11.674, 0.613, 11.392], [7.168, 7.168, 10.385], [3.75, 9.388, 4.068], [6.777, 5.206, 5.862], [6.316, 10.103, 2.596], [0.483, 5.707, 2.449], [10.954, 9.113, 6.463], [9.035, 7.11, 5.589], [3.281, 10.017, 1.497], [9.013, 7.751, 8.419], [8.425, 3.778, 2.217], [4.943, 3.473, 6.888], [2.997, 7.648, 11.621], [9.342, 2.948, 8.647], [11.004, 3.559, 3.18], [1.682, 3.603, 3.735], [10.673, 10.978, 4.607], [1.586, 11.722, 9.575], [3.028, 11.49, 5.648], [3.35, 4.158, 8.867], [3.943, 8.705, 7.167], [8.991, 4.33, 4.768], [1.214, 10.163, 4.29], [9.44, 5.154, 7.252], [5.952, 9.46, 8.738], [5.367, 0.966, 6.591], [1.582, 2.399, 10.239], [0.806, 11.099, 7.09], [5.851, 4.303, 1.652], [2.179, 0.381, 0.283], [0.274, 10.464, 1.931], [10.058, 8.111, 10.864], [7.511, 11.42, 0.398], [3.497, 2.164, 4.974], [7.665, 11.887, 4.953], [7.096, 5.966, 3.33], [9.37, 1.635, 4.109]]}}, "run_times": ["tight r²SCAN relaxation in our DFT code, 4 runs (100 atoms): 33 to 72 s each on 16 vCPUs (AMD EPYC).", "r²SCAN relaxations in our DFT code at a strain of each sign, 11 runs (100 atoms): 83 to 256 s each on 16 vCPUs (AMD EPYC)."]}